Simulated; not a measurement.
{"formula": "Cu2GeSe3", "space_group": "Cc", "property": "point defect", "of": {"defect": "Nd on Cu's site", "site": ["Cu", "4a", 0, 0.0842, 0]}, "method": {"name": "HSE06 supercell at one k-point, with the atoms held where r²SCAN left them after a search in PBEsol, and corrected for its size, with the 4f electrons of Nd held in the core, as many as Nd³⁺ has", "program": "VASP 6.6.1, with our DFT code for the band gap and the permittivities, and pydefect 0.10.1 for the correction", "known_error": "This sort of defect wasn't checked systematically, but donors' levels deeper than 0.1 eV were 0.3 eV from measured ones on average, and anion vacancies' 0.5 eV; any level at which the 4f shell of Nd gains or loses an electron is missing, and so is any charge that needs one; those tests had no host whose gap r²SCAN closes."}, "notes": ["Only the nearest neighbours are listed, so longer bonds may be left out.", "The remaining notes are on the crystal's structure and ground state.", "r²SCAN puts Cu's and Ag's filled d levels too high, so such a compound's gap is typically 0.6 to 1.1 eV too narrow, and can close."], "caution": "Some of these results are doubtful; see the notes after them.", "values": {"host_band_gap_eV": 0.46}, "structure": {"cell": {"a": 6.784, "b": 11.822, "c": 6.826, "beta": 109.16}, "sites": [["Cu", "4a", 0, 0.0842, 0], ["Cu", "4a", 0.0117, 0.2521, 0.5025], ["Ge", "4a", 0.0228, 0.4129, 0.0196], ["Se", "4a", 0.3798, 0.0847, 0.1314], ["Se", "4a", 0.3851, 0.2498, 0.6321], ["Se", "4a", 0.3931, 0.4151, 0.1281]], "relaxed_in": "r²SCAN", "starting_structure": "a measured one from the Crystallography Open Database"}, "ground_state": {"method": "r²SCAN", "program": "our DFT code", "energy_above_hull_meV_per_atom": 12, "magnetic_order": "none"}, "notes_on_the_results": {"notes": ["Charges from +2 to 0 were calculated, in a supercell of 48 atoms whose images lie 10.4 Å apart. There, at one mean-value k-point, away from Γ, VASP relaxed ten defect structures with PBEsol, and then, with r²SCAN, the best at each charge that the defect held. A relaxation stops, often at its first step in the second functional, once it is predicted to gain under 4 meV more in the first or 8 meV in the second, and that gain is counted. One that runs out of steps may have up to 50 meV left. The size correction (after Kumagai and Oba) uses a static permittivity of 14.4 to 19.3 by axis, from our DFT code's perturbation theory with r²SCAN. That functional gives this crystal a direct gap of only 0.12 eV, so the permittivity is a rough one, from a coarse k-mesh that avoids the points of high symmetry. Of two sites it is on the one that is lowest at a charge of +2, by 0.29 eV in PBEsol. Its other charges were started only there, and on another site its levels may differ.", "VASP then ran HSE06 on three of the defect's structures and on the perfect cell, with the atoms held. Those are the states that were stable in r²SCAN or might become so, and the hybrid hasn't tested any other charge. The valence-band top is the perfect cell's highest level, moved by r²SCAN's step from its k-point to the true top, and the gap of 0.5 eV is HSE06's by our DFT code.", "As the Fermi level rises through the gap, the defect's charge seems to go from +2 to +1, then 0. (+2/+1) isn't settled: at a charge of +1, not every starting structure settled in the search for a distortion that traps its electron. (+1/0) isn't settled: at a charge of +1, not every starting structure settled in the search for a distortion that traps its electron. It isn't known whether the defect can turn negative.", "Counting from the valence-band top, the study from r²SCAN's energies, in the same gap, has (+2/+1) not settled; (+1/0) not settled. Not all of that study's levels are settled.", "At a charge of +2, it has 4 Se at 2.77 to 3.11 Å and 2 Cu at 3.19 Å, where Cu had 4 Se at 2.39 to 2.43 Å, and lies 1.1 Å off the site.", "At a charge of 0 at least one starting structure didn't settle, or rearranged the whole cell, and is left out. The 4f electrons of Nd are held in the core, so any band edge, level or trapping that they would bring is left out.", "These further numbers aren't settled. By HSE06's own states, at +2, +1 and 0, the metastable (+1/0) lies 0.05 eV below the conduction-band bottom, and (+2/+1) lies 0.13 eV inside the conduction band."]}, "run_times": {"this_property": ["Our DFT code, r²SCAN single point (12 atoms, 36 k-points): 11 s on 4 vCPUs (Intel Xeon 6975P-C).", "Our DFT code, HSE06 single point with band energies, 2 runs (12 atoms, 4×4×4 k-mesh): 3.0 min (bands at 4 k-points) and 3.8 min (bands at 5 k-points) on 16 vCPUs (AMD EPYC).", "Our DFT code, HSE06 single point (12 atoms, 4×4×4 k-mesh): 2.2 min on 16 vCPUs (AMD EPYC).", "Our DFT code, r²SCAN single point with band energies (12 atoms, 80 k-points, bands at 4 k-points): 23 s on 4 vCPUs (AMD EPYC).", "Our DFT code, r²SCAN DFPT permittivity and Born charges with their ground state (12 atoms, 36 k-points): 4.6 min on 16 vCPUs (AMD EPYC).", "Our DFT code, r²SCAN DFPT Γ-point phonons with their ground state (12 atoms, 36 k-points): 34 min on 16 vCPUs (AMD EPYC).", "pydefect, finite-size charge corrections, 10 runs: 2 to 3 s each on 4 vCPUs, summing to 25 s.", "Its runs, timed or not, include those on the perfect crystal, and the semilocal search for the defect's structures."]}}